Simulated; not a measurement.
{"material": "amorphous Si₇₈B₁₃Al₉ oxynitride with 71% N", "nominal_atomic_percent": {"Al": 3.76, "B": 5.43, "N": 41.35, "O": 16.89, "Si": 32.57}, "how_its_cells_were_made": "The learned potential PET-MAD-S 1.6 cooled 6 melts of about 99 atoms (starting temperature 3800 to 4200 K) at 100 to 120 K/ps, with its pressure corrected to DFT's, to 45% of their starting temperature, and then to 300 K in a few ps. VASP, in r²SCAN+rVV10 without spin, then relaxed each glass's atoms and volume at 0 K. Springs kept the hot anions from pairing. So fast a quench leaves more disorder than a real glass has, and the composition may really crystallise or unmix.", "cell": "Number 3 of 6. One cell's values scatter about the glass's.", "atoms_in_the_cell": {"Al": 3, "B": 5, "N": 40, "O": 16, "Si": 32}, "structure": {"method": "A learned potential's quench, last relaxed in r²SCAN+rVV10 by our DFT code.", "cubic_cell_side_angstrom": 10.341, "positions_angstrom": {"Al": [[2.0, 0.91, 0.01], [4.03, 9.84, 9.27], [4.22, 1.5, 4.5]], "B": [[10.03, 7.25, 3.04], [6.7, 0.06, 8.73], [6.89, 5.69, 3.97], [8.27, 7.75, 7.44], [5.14, 0.45, 6.84]], "N": [[8.86, 8.72, 0.3], [7.44, 6.99, 3.38], [0.01, 1.07, 4.0], [3.91, 0.98, 6.31], [7.77, 2.0, 3.49], [9.63, 8.28, 7.78], [10.26, 8.57, 2.73], [9.81, 6.1, 2.09], [7.25, 4.62, 3.11], [6.34, 0.63, 5.93], [6.2, 8.95, 1.6], [0.45, 7.05, 9.88], [3.16, 8.17, 9.12], [5.86, 2.54, 1.57], [5.38, 2.56, 9.53], [9.95, 4.28, 8.17], [1.32, 9.56, 0.46], [2.21, 6.86, 1.24], [7.79, 7.22, 8.71], [5.41, 10.22, 8.15], [6.03, 5.72, 5.11], [7.12, 4.66, 8.95], [1.12, 0.23, 6.71], [5.18, 0.33, 3.44], [7.47, 2.65, 7.71], [6.94, 0.48, 10.12], [2.3, 6.47, 3.95], [2.84, 2.55, 0.73], [5.27, 3.07, 4.24], [9.05, 0.41, 1.59], [2.77, 5.44, 8.02], [8.44, 2.84, 0.03], [1.06, 5.09, 5.73], [7.62, 7.76, 6.16], [5.05, 3.89, 7.05], [7.08, 6.33, 0.91], [2.13, 2.98, 7.2], [9.81, 6.97, 4.49], [1.77, 3.72, 3.22], [4.12, 0.34, 0.64]], "O": [[4.8, 7.2, 7.03], [5.6, 8.51, 4.85], [5.11, 6.35, 9.4], [7.85, 0.03, 7.97], [2.77, 0.71, 8.74], [3.5, 4.5, 5.41], [4.74, 6.66, 2.45], [0.49, 2.31, 1.84], [9.74, 9.33, 5.53], [2.6, 1.35, 3.83], [0.97, 4.52, 0.54], [3.49, 8.81, 2.52], [7.89, 9.67, 4.01], [0.39, 1.51, 9.84], [9.07, 1.49, 6.14], [1.51, 7.84, 6.24]], "Si": [[0.71, 6.08, 0.9], [6.2, 7.3, 2.06], [8.53, 3.68, 8.71], [7.67, 1.22, 6.86], [6.82, 2.17, 0.17], [8.77, 0.81, 3.28], [3.17, 7.21, 2.6], [1.73, 3.5, 1.48], [8.14, 5.77, 2.15], [6.24, 10.0, 4.53], [1.24, 2.04, 3.41], [8.54, 8.1, 4.69], [5.2, 4.26, 5.38], [6.09, 3.47, 8.3], [2.19, 4.82, 4.44], [0.47, 8.94, 6.8], [2.47, 1.25, 7.21], [5.95, 7.29, 5.9], [9.32, 7.74, 9.36], [7.59, 9.7, 0.81], [1.9, 8.01, 10.27], [9.65, 1.82, 0.61], [6.73, 6.17, 9.56], [4.68, 9.84, 2.05], [6.54, 2.99, 3.1], [10.24, 0.59, 5.59], [3.4, 4.14, 7.18], [3.88, 6.77, 8.37], [10.18, 9.31, 1.27], [0.99, 4.39, 7.34], [1.0, 6.73, 5.16], [4.46, 2.11, 0.6]]}}, "density": {"method": "The volume that VASP's r²SCAN+rVV10 gave after the learned potential's quench.", "known_error": "It was 4% from the measured density (root mean square) in 45 oxide glasses and dense films.", "g_per_cm3": 2.78}, "thermal_conductivity": {"method": "Calculated by the harmonic theory of Allen and Feldman, in r²SCAN+rVV10 without spin, by our plane-wave PAW DFT code. That relaxed the cell's atoms again at its volume, to 0.003 eV/Å, and found its force constants by perturbation theory, at 500 eV and Γ. They were interpolated to 4×4×4 wavevectors, with the long-ranged forces of the Born charges. A mode's diffusivity sums its couplings to the others by the heat flux, and we gave that sum's delta function a Gaussian's standard deviation of 1.9 meV, which is four spacings of the lower half of the modes. The modes have Bose–Einstein statistics, and the structure is frozen at every temperature. Anharmonicity, the long free paths of sound waves, any electrons' heat and a film's interfaces are left out.", "known_error": "It usually reads low, and it failed its check on films. For about 55 bulk oxide glasses at room temperature, it gave a median 0.8 of the measured value, and 0.65 to 1.1 for eight in ten. About a quarter of those were measured as diffusivities, which we multiplied by our own heat capacities. For 19 oxide and nitride films the median was 0.8 too, but that range was 0.5 to 1.6, and it predicted the changes between one laboratory's films no better than assuming none. In–Zn and In–Ga–Zn oxides read 0.45 to 0.75, and no oxide of Hf or Zr could be checked. Other temperatures are nearly unchecked, and the cold values can be much lower still, as Si₃N₄'s was at 100 K.", "cautions": ["Some of these results are doubtful; see the notes after them."], "at_300_k_w_per_m_k": 1.25, "along_x_y_and_z_at_300_k_w_per_m_k": [1.43, 1.11, 1.21], "by_temperature_w_per_m_k": {"100 K": 0.48, "150 K": 0.759, "200 K": 0.972, "250 K": 1.13, "300 K": 1.25, "400 K": 1.41, "500 K": 1.51, "600 K": 1.57}, "notes_on_the_results": {"cautions": ["In this cell, halving or doubling the Gaussian changes the value at 100 K by 13%."]}}, "dielectric_response": {"method": "Perturbation theory in r²SCAN+rVV10 by our DFT code, on a shifted 2×2×2 mesh, with the ions' part from the harmonic modes at Γ. One soft mode can dominate that part in a cell.", "known_error": "These weren't themselves checked against measurements. In 356 oxide cells both constants were a median 2% above those of a method in VASP, whose static constant erred by about 25% against measured oxides. That one was 1.6 to 1.8 times too high for five of nine films with much La or Zr, and only 0.4 to 0.6 of the four highest measured constants, those of Nb₂O₅, SrTa₂O₆, LaLuO₃ and a bismuth borate.", "electronic_dielectric_constant": 3.5, "static_dielectric_constant": 7.94, "mean_born_charges_e": {"Al": 2.84, "B": 1.91, "N": -2.29, "O": -1.98, "Si": 3.29}}, "run_times": ["r²SCAN+rVV10 relaxation, perturbation theory with a field and Allen–Feldman sums in our DFT code (96 atoms): 407 s on 16 vCPUs (AMD EPYC)."]}